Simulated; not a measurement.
{"formula": "ZrTi2Ni2Pd2As4", "space_group": "Pm", "property": "plasma frequency and Fermi velocity", "method": {"name": "r²SCAN", "program": "The DFT code and BoltzTraP2 26.3.1", "known_error": "In our tests on 28 metals, its plasma frequencies missed the measured ones by 13% in the median and were mostly too high, most of all in the magnets Fe and FeSn, at 1.7 and 2.6 times the measured."}, "notes": ["BoltzTraP2 interpolated the bands from 819 irreducible k-points. The sums over the Fermi surface are at 300 K, without spin–orbit coupling. The plasma frequency is Drude's, unscreened. All electrons are taken to have one mean free path λ, which isn't calculated. Correlations that make electrons heavier are left out."], "caution": "Some of these results are doubtful; see the notes after them.", "structure": {"cell": {"a": 6.422, "b": 3.778, "c": 7.311, "beta": 90.25}, "sites": [["Zr", "1a", 0, 0, 0], ["Ti", "1a", 0.4936, 0, 0.8685], ["Ti", "1b", 0.9278, 0.5, 0.3863], ["Ni", "1a", 0.0849, 0, 0.6343], ["Ni", "1b", 0.8443, 0.5, 0.7438], ["Pd", "1a", 0.6063, 0, 0.2645], ["Pd", "1b", 0.3095, 0.5, 0.1285], ["As", "1a", 0.2051, 0, 0.3373], ["As", "1a", 0.7089, 0, 0.5856], ["As", "1b", 0.2259, 0.5, 0.7811], ["As", "1b", 0.7065, 0.5, 0.0512]], "relaxed_in": "r²SCAN", "starting_structure": "a calculated one from the Open Quantum Materials Database"}, "values": {"plasma_frequency_eV": 0.93, "rms_fermi_velocity_1e5_m_per_s": 1.89, "resistivity_times_mean_free_path_1e-16_ohm_m2": 112, "lowest_plasma_frequency_eV": 0.72, "highest_plasma_frequency_eV": 1.1, "resistivity_times_mean_free_path_along_best_axis_1e-16_ohm_m2": 78.0, "resistivity_times_mean_free_path_along_worst_axis_1e-16_ohm_m2": 171}, "ground_state": {"method": "r²SCAN", "program": "dft", "energy_above_hull_meV_per_atom": 20, "magnetic_order": "none"}, "notes_on_the_results": {"notes": ["The plasma frequency is 1.10 eV along b, 0.95 at 7° from [10−1] and 0.72 along [101], with a root mean square of 0.93. On their own k-mesh, these sums have 0.15 states per eV and atom at the Fermi level.", "The resistivity times λ is 78.0 × 10⁻¹⁶ Ω m² along b, 122 at 7° from [10−1] and 171 along [101], with a harmonic mean of 112.", "In this method it has few carriers, whose number rests on a slight overlap of the bands, so these figures are only rough."]}, "run_times": {"this_property": ["r²SCAN single point with band energies, 5 runs (11 atoms, 252 k-points): from 25 s (bands at 124 k-points) to 57 s (bands at 310 k-points) on 16 vCPUs, summing to 3.2 min.", "BoltzTraP2, band interpolation and Boltzmann transport, 3 runs (11 atoms, 4 bands): from 3 s (124 irreducible k-points) to 5 s (819 irreducible k-points) on 4 vCPUs (AMD EPYC), summing to 11 s.", "Together these used 53 vCPU-minutes."]}}